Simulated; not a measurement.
{"formula": "Nd2Ru2O7", "space_group": "Fd-3m", "property": "band gap and magnetic moments under pressure", "method": {"name": "r²SCAN, from cells of slightly less and more volume with the shape and atoms relaxed, at 0 K", "program": "our DFT code", "known_error": "In our tests of r²SCAN on nine mostly stiff crystals without moments, the gap's dE/d ln V was on average 1.0 eV from the measured one and its dE/dP 7 meV per GPa, though a soft crystal's error per GPa can be many times that, and those tests say nothing of a magnet's slopes; none of those tests used our PAW files with 4f in the core."}, "notes": ["With 4f held in the core, the band edges are those of the other electrons, and the real crystal may have a 4f level between them.", "The remaining notes are on the crystal's structure and ground state.", "Nd is calculated as trivalent, with its 4f electrons held in the core, so their moment and levels are left out. Its PAW file is pslibrary's, regenerated with an added f projector that was set by agreement with VASP.", "r²SCAN can choose the wrong magnetic order, or give one to a crystal that really has none."], "caution": "Some of these results are doubtful; see the notes after them.", "values": {"gap_slope_with_pressure_meV_per_GPa": -2.8, "gap_slope_with_log_volume_eV": 0.56, "least_direct_gap_slope_with_log_volume_eV": 0.1, "log_moment_slope_with_log_volume": 0.49, "hydrostatic_bulk_modulus_GPa": 201}, "structure": {"origin_choice": 2, "cell": {"a": 10.381}, "sites": [["Nd", "16c", 0, 0, 0], ["Ru", "16d", 0.5, 0.5, 0.5], ["O", "8a", 0.125, 0.125, 0.125], ["O", "48f", 0.4193, 0.125, 0.125]], "relaxed_in": "r²SCAN", "starting_structure": "a calculated one from the Materials Project"}, "ground_state": {"method": "r²SCAN", "program": "our DFT code", "energy_above_hull_meV_per_atom": 3, "band_gap_eV": 0.13, "magnetic_order_without_4f_moments": "antiferromagnetic", "kind_of_order_is_decided_in_this_method": false}, "notes_on_the_results": {"notes": ["With 1% less and more volume (steps of 0.01 in ln V), and the shape and atoms relaxed, in the same magnetic order, the pressure changes by +2.05 and −1.96 GPa, which is a bulk modulus of 201 GPa.", "The r²SCAN gap changes by −6 meV when squeezed and by +5 meV when stretched, so dE/d ln V is 0.56 eV and dE/dP is −2.8 meV per GPa.", "The least direct gap changes by −1 meV when squeezed and by +1 meV when stretched, so its dE/d ln V is 0.10 eV and its dE/dP is −0.5 meV per GPa.", "The integral of the spin density's size, which is 0.32 μB per atom, changes by −0.50% when squeezed and by +0.48% when stretched, so d ln m/d ln V is 0.49.", "A slope of under 1 eV in the volume is within the method's error, so even its sign is unsure.", "The remaining notes are on the crystal's structure and ground state.", "The magnetic order is undecided, since the states that were compared may fill their orbitals differently.", "In its magnetic order, a distortion shifts atoms by up to 0.02 Å, which is averaged out in the structure that is given.", "Without a U, the gap in r²SCAN of a compound with moments on an open d shell can be several times too narrow.", "The ground state leaves out spin–orbit coupling, which is strong on Ru, and can change or remove the moments, and with them the order and any gap."]}, "run_times": {"this_property": ["Our DFT code, r²SCAN relaxation in a fixed cell, 5 runs (44 atoms, 72 k-points, spin-polarised): from 54 s (1 step) to 2.0 min (5 steps) on 16 vCPUs (AMD EPYC), summing to 7.3 min.", "Our DFT code, r²SCAN single point with band energies, 3 runs (44 atoms, 72 k-points, spin-polarised): from 94 s (bands at 43 k-points) to 1.9 min (bands at 48 k-points) on 16 vCPUs (AMD EPYC), summing to 5.3 min.", "Together these used 3.4 vCPU-hours."]}}